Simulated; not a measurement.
{"formula": "In2GaF8", "space_group": "C2/m", "property": "orbital make-up of the electronic states", "method": {"name": "r²SCAN, with Löwdin's projections of the states", "program": "our DFT code", "known_error": "In our tests on 61 crystals, our DFT code and VASP agreed within 0.05 eV on a centre and 1 point on a share nine times in ten, but another choice of orbitals often changes a share by 10 to 60% of itself, and typically moves a centre by 0.1 eV, or by 0.3 for an early metal's d and 0.7 for a metal's p."}, "notes": ["Our DFT code projects the states on free atoms' orbitals, made orthogonal by Löwdin's method, and our own script averages over energy, so counts and shares are approximate.", "A shell's centre is the mean energy of the middle 80% of its filled states, over all its element's atoms, and its marks are the means around their 10% and 90% points. Its count includes its share of the bonds, so a formally empty shell has one too.", "What a shell has below the lowest energy that is counted, as in the 2s bands of N, O and F, is left out, so its count can be short.", "Energies are from the Fermi level, and states are counted down to −12 eV, or −17 for In 5s and Ga 4s. A shell may have gaps between its marks, so its centre is a mean and needn't be a level. Weight in a distant band can pull a mark far out, and the centre too.", "Densities of states are of both spins, and are converged to about 5%, except beside narrow peaks and in dips. Those at the Fermi level are averaged over about 0.1 eV, so beside a steep edge they take in its tail.", "The rest of the states lies in shells that aren't named, such as most elements' outer s, or in no orbital, as between the atoms.", "These states are calculated without spin–orbit coupling, which would split In 5p."], "caution": "The crystal's structure or ground state is in some doubt; see the notes after the results.", "values": {"filled_shells": {"In 5s": {"electrons_per_atom": 0.7, "centre_eV": -6.22, "lower_mark_eV": -10.3, "upper_mark_eV": -0.3}, "In 5p": {"electrons_per_atom": 0.6, "centre_eV": -7.99, "lower_mark_eV": -9.2, "upper_mark_eV": -5.4}, "Ga 4s": {"electrons_per_atom": 0.5, "centre_eV": -10.42, "lower_mark_eV": -11.1, "upper_mark_eV": -4.5}, "Ga 4p": {"electrons_per_atom": 0.6, "centre_eV": -8.49, "lower_mark_eV": -9.7, "upper_mark_eV": -5.9}, "F 2p": {"electrons_per_atom": 5.5, "centre_eV": -7.13, "lower_mark_eV": -9.3, "upper_mark_eV": -6.0}}, "states_at_the_fermi_level_per_eV_per_atom": 0.093, "mean_states_per_eV_per_atom_in_ranges_from_the_fermi_level": {"−1.5 to 0 eV": 0.056, "−0.3 to 0 eV": 0.092, "0 to 0.3 eV": 0.094, "0 to 1.5 eV": 0.18}, "shares_at_the_fermi_level_percent": {"In 5s": 57, "F 2p": 21, "In 5p": 7, "Ga 4p": 3, "Ga 4s": 2, "the rest": 10}, "states_at_the_fermi_level_per_eV_per_atom_of_its_element": {"In 5s": 0.29, "In 5p": 0.036, "Ga 4s": 0.02, "Ga 4p": 0.033, "F 2p": 0.027}}, "structure": {"cell": {"a": 9.177, "b": 6.98, "c": 4.508, "beta": 108.31}, "sites": [["In", "4i", 0.3348, 0, 0.6362], ["Ga", "2a", 0, 0, 0], ["F", "4i", 0.1273, 0, 0.7552], ["F", "4i", 0.4124, 0, 0.2021], ["F", "8j", 0.1371, 0.1885, 0.2594]], "relaxed_in": "r²SCAN", "starting_structure": "a calculated one from the Alexandria database"}, "ground_state": {"method": "r²SCAN", "program": "our DFT code", "energy_above_hull_meV_per_atom": 96, "magnetic_order": "none"}, "notes_on_the_results": {"notes": ["Within 1.5 eV of the Fermi level the density of states, per eV and atom and averaged over about 0.1 eV, is highest (0.40) at +1.20 eV. It stays above half of that from +0.63 to +1.33 eV. Within 1.5 eV of the Fermi level it is lowest (0.007) at the upper end of that range.", "The remaining notes are on the crystal's structure and ground state.", "The ground state's Fermi level lies about 2.1 eV above a gap of about 3.5 eV, with 1 electron between them for every 11 atoms.", "In our runs, under 1% of the halogen-rich crystals that began from a measured structure were metals without moments. So the real crystal may distort, split its valences or take moments, and have a gap, though HSE06 seldom opened one in such a metal's own structure."]}, "run_times": {"this_property": ["Our DFT code, r²SCAN single point with density of states (11 atoms, 392 k-points, 2,160-point k-mesh for the density of states): 34 s on 16 vCPUs (Intel Xeon)."]}}